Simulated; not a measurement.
{"formula": "BaAgCr2O8", "space_group": "P-1", "property": "magnetic ground state among collinear orders", "method": {"name": "r²SCAN", "program": "dft", "known_error": "On insulators without a U in our tests, it told rightly whether a magnet has a net moment or is an antiferromagnet in 124 of 135, missed measured ordered moments by 0.4 μB on average, and gave an order to 9 of 22 that really have none. Its competing phases and elements may have used any of our builds. Put on one zero, their energies agreed within 0.13 meV per atom in nine of ten, but about one magnetic run in fifty ended in another state."}, "notes": ["The moments are spins alone, and a site's is that within a sphere whose radius is about 0.4 of its atom's shortest bond.", "A label such as O5 counts that element's sites, in the structure's order."], "caution": "Some of these results are doubtful; see the notes after them.", "structure": {"cell": {"a": 5.26, "b": 7.862, "c": 8.714, "alpha": 78.79, "beta": 89.88, "gamma": 74.33}, "sites": [["Ag", "2i", 0.2492, 0.5008, 0.7497], ["Ba", "1a", 0, 0, 0], ["Ba", "1f", 0.5, 0, 0.5], ["Cr", "2i", 0.1078, 0.7447, 0.3763], ["Cr", "2i", 0.393, 0.2558, 0.1235], ["O", "2i", 0.0091, 0.9655, 0.3408], ["O", "2i", 0.1621, 0.3271, 0.6094], ["O", "2i", 0.2007, 0.3207, 0.9597], ["O", "2i", 0.2296, 0.312, 0.2717], ["O", "2i", 0.2712, 0.6895, 0.228], ["O", "2i", 0.3009, 0.6787, 0.5399], ["O", "2i", 0.3383, 0.671, 0.8931], ["O", "2i", 0.4927, 0.035, 0.1599]], "relaxed_in": "r²SCAN", "starting_structure": "a calculated one from the Alexandria database"}, "values": {"magnetic_order": "antiferromagnetic", "kind_of_order_is_decided_in_this_method": true, "net_moment_μB_per_formula_unit": 0.0, "site_moments_μB": {"Ag": [0.45, -0.45], "O5": [0.03, -0.03], "O4": [0.04, -0.04], "O3": [0.07, -0.07], "O6": [0.07, -0.07], "O7": [0.05, -0.05], "O2": [0.11, -0.11]}, "list_of_orders_from_another_structure_or_filling": [{"order": "parallel spins", "energy_meV_per_magnetic_atom": 0}, {"order": "spins opposed in none of the Ag–Ag pairs at 5.14 Å and all at 7.91 Å", "energy_meV_per_magnetic_atom": 0.2}, {"order": "the ground state's order (spins opposed in 1/3 of the Ag–Ag pairs at 5.14 Å and 1/6 at 7.91 Å)", "energy_meV_per_magnetic_atom": 17.1}, {"order": "spins opposed in 2/3 of the Ag–Ag pairs at 5.14 Å and 2/3 at 7.91 Å", "energy_meV_per_magnetic_atom": 43}]}, "ground_state": {"method": "r²SCAN", "program": "dft", "energy_above_hull_meV_per_atom": 56}, "notes_on_the_results": {"notes": ["By their coarse meshes of k-points, the list's energies can be several meV off.", "The runs in the list of orders had another structure, spin state or filling of the orbitals than the ground state, so their energies don't measure the coupling of its spins.", "The crystal's relaxation began in space group R-3 with 12 atoms in the primitive cell, and didn't keep that symmetry.", "Spins are opposed in half of the Ag–Ag pairs at 5.09 Å and in none at 5.26 Å. The spins form (001) layers 4.3 Å apart, two up and two down.", "This is the lowest state found from 20 collinear starts. The list's distances and energies, per Ag, are from rougher runs with fewer k-points, on the structure to which parallel spins first relaxed. With the two compared states relaxed and with the full k-points, this state lies 3.4 meV per Ag below parallel spins. The list leaves out further states, from +44 up.", "This order ends lower than in the list, after a relaxation that strains the crystal by up to 5.2% and shifts atoms by up to 0.17 Å.", "Parallel spins gain 164 meV per Ag on leaving the crystal's symmetry, under which the electrons share a degenerate level's orbitals equally. That comes from filling some of those orbitals rather than others, together with the distortion, and mostly from the filling if the atoms hardly move. The comparison of the orders allows for it.", "Without a U, the gap in r²SCAN of a compound with moments on an open d shell can be several times too narrow."]}}